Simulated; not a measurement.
{"formula": "Ac2CuNiO6", "space_group": "Fm-3m", "property": "magnetic ground state among collinear orders", "method": {"name": "r²SCAN+U (U = 2.4 eV on Ni)", "program": "dft", "known_error": "On oxides and halides with a U in our tests, it told rightly whether a magnet has a net moment or is an antiferromagnet in 158 of 184, missed measured ordered moments by 0.3 μB on average, and gave an order to 10 of 11 that really have none."}, "notes": ["The moments are spins alone, and a site's is that within a sphere whose radius is about 0.4 of its atom's shortest bond.", "The values with spin–orbit coupling rest on a further run, with no atom moved and the spins started along c. All the others leave it out.", "Moments that are too large can reverse the polarisation's sign, as they do in iron.", "r²SCAN binds monovalent Cu in oxides too weakly against divalent Cu and the metal, by about 0.1 eV for each Cu atom in our test against measurement. So it makes Cu₂O unstable against CuO and Cu, though the real one is stable."], "caution": "Some of these results are doubtful; see the notes after them.", "values": {"magnetic_order": "ferrimagnetic", "kind_of_order_is_decided_in_this_method": true, "net_moment_μB_per_formula_unit": 0.99, "magnetisation_T": 0.096, "site_moments_μB": {"Cu": 0.82, "Ni": -0.79, "O": 0.16}, "with_spin_orbit": {"sizes_of_spin_moments_μB": {"Cu": 0.7, "Ni": 0.82}, "net_spin_moment_μB_per_formula_unit": 0.62}, "without_it_on_the_same_k_points": {"sizes_of_spin_moments_μB": {"Cu": 0.7, "Ni": 0.82}, "net_spin_moment_μB_per_formula_unit": 0.62}, "list_of_orders": [{"order": "the ground state's order (spins opposed in all of the Cu–Ni pairs at 3.91 Å)", "energy_meV_per_magnetic_atom": 0}, {"order": "spins opposed in 2/3 of the Cu–Ni pairs at 3.91 Å", "energy_meV_per_magnetic_atom": 27}, {"order": "spins opposed in half of the Cu–Ni pairs at 3.91 Å (0.4 μB on Cu and 1.0 μB on Ni)", "energy_meV_per_magnetic_atom": 34}, {"order": "spins opposed in 1/3 of the Cu–Ni pairs at 3.91 Å (0.3 μB on Cu)", "energy_meV_per_magnetic_atom": 63}]}, "structure": {"cell": {"a": 7.816}, "sites": [["Cu", "4a", 0, 0, 0], ["Ni", "4b", 0.5, 0.5, 0.5], ["Ac", "8c", 0.25, 0.25, 0.25], ["O", "24e", 0.2538, 0, 0]], "relaxed_in": "r²SCAN+U (U = 2.4 eV on Ni)", "starting_structure": "a calculated one from the Alexandria database"}, "ground_state": {"method": "r²SCAN+U", "program": "dft", "energy_above_hull_meV_per_atom": 24}, "notes_on_the_results": {"notes": ["By their coarse meshes of k-points, the list's energies can be several meV off.", "The polarisation is averaged over about 0.1 eV, and is negative since it favours the minority spin.", "Spins are opposed in all of the Cu–Ni pairs at 3.91 Å and in none of the Cu–Cu pairs at 5.53 Å. The pairs that O bridges at over 140° are Cu–O–Ni at 3.91 Å (180°), all opposed.", "This is the lowest state found from seven collinear starts. The list's distances and energies, per Cu or Ni atom, are from rougher runs with fewer k-points, on the structure relaxed from parallel spins. Some spins of a parallel start turned over by themselves, so there is no relaxed parallel state to compare with. The list leaves out the state without moments, which lies at +91.", "The electrons with a U may settle in several states, and this is the lowest that a search found in this cell.", "The majority spin has a gap of 2.19 eV, with the Fermi level within 0.05 eV of its lower edge.", "The crystal comes out as a metal with its U, which suits insulators: a U favours moments, and an order of charges or orbitals that would open a gap can be missed."]}}